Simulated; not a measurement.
{"formula": "Ru5Al6", "space_group": "Immm", "property": "plasma frequency and Fermi velocity", "method": {"name": "r²SCAN", "program": "The DFT code and BoltzTraP2 26.3.1", "known_error": "In our tests on 28 metals, its plasma frequencies missed the measured ones by 13% in the median and were mostly too high, most of all in the magnets Fe and FeSn, at 1.7 and 2.6 times the measured."}, "notes": ["BoltzTraP2 interpolated the bands from 1513 irreducible k-points. The sums over the Fermi surface are at 300 K, without spin–orbit coupling. The plasma frequency is Drude's, unscreened. All electrons are taken to have one mean free path λ, which isn't calculated. Correlations that make electrons heavier are left out."], "structure": {"cell": {"a": 4.177, "b": 6.014, "c": 12.475}, "sites": [["Ru", "2a", 0, 0, 0], ["Ru", "4i", 0, 0, 0.3388], ["Ru", "4j", 0.5, 0, 0.1669], ["Al", "4h", 0, 0.2546, 0.5], ["Al", "8l", 0, 0.2482, 0.1668]], "relaxed_in": "r²SCAN", "starting_structure": "a calculated one from the Alexandria database"}, "values": {"plasma_frequency_eV": 4.22, "rms_fermi_velocity_1e5_m_per_s": 3.95, "resistivity_times_mean_free_path_1e-16_ohm_m2": 12.6, "lowest_plasma_frequency_eV": 3.59, "highest_plasma_frequency_eV": 5.24, "resistivity_times_mean_free_path_along_best_axis_1e-16_ohm_m2": 8.73, "resistivity_times_mean_free_path_along_worst_axis_1e-16_ohm_m2": 17.0}, "ground_state": {"method": "r²SCAN", "program": "dft", "energy_above_hull_meV_per_atom": 108, "magnetic_order": "none"}, "notes_on_the_results": {"notes": ["The plasma frequency is 5.24 eV along a, 3.60 along c and 3.59 along b, with a root mean square of 4.22. On their own k-mesh, these sums have 0.62 states per eV and atom at the Fermi level.", "The resistivity times λ is 8.73 × 10⁻¹⁶ Ω m² along a, 15.3 along c and 17.0 along b, with a harmonic mean of 12.6."]}, "run_times": {"this_property": ["r²SCAN single point with band energies, 7 runs (11 atoms, 320 k-points): from 7 s (bands at 93 k-points) to 18 s (bands at 1,513 k-points) on 16 vCPUs (AMD EPYC), summing to 85 s.", "BoltzTraP2, band interpolation and Boltzmann transport, 4 runs (11 atoms): from 6 s (7 bands, 93 irreducible k-points) to 15 s (8 bands, 1,513 irreducible k-points) on 4 vCPUs (Intel Xeon), summing to 39 s.", "Together these used 25 vCPU-minutes."]}}